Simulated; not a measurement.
{"formula": "Ba2Cu2PuSe5", "space_group": "C2/m", "property": "refractive index and optical absorption", "method": {"name": "r²SCAN+rVV10 by independent particles, moved to HSE06's gap, without excitons, local fields, phonons or spin–orbit coupling", "program": "dft", "known_error": "We have no test on magnets, and in our tests on 54 other crystals with direct gaps over 1.2 eV, it missed the refractive index measured below the gap by 3% on average."}, "notes": ["In a magnet one shift for all transitions is crude, and those within an ion's own shell, which colour many such crystals, are missing. With Pu, spin–orbit coupling could lower the edge by anything from almost nothing to about 1.2 eV, and no value from this spectrum is corrected for that. If p, d or f levels of Pu form a band edge, spin–orbit coupling mixes them, which can brighten a weak or forbidden transition, though not one that parity forbids. r²SCAN+rVV10 misplaces the f levels of Pu, so the transitions from or to them are unreliable.", "Spin–orbit coupling, which is left out, splits a partly filled f shell, and may change the gap and this spectrum markedly.", "The onsets share the error of HSE06's gap. We have no test on such magnets, and in our tests on four magnetic dioxides of actinides HSE06 missed the measured gap by 0.3 eV on average.", "The remaining notes are on the crystal's structure and ground state.", "A partly filled 5f shell has several states in r²SCAN, and a calculation can end in one that is up to 0.1 eV per atom above the lowest, with another gap and another ranking of the magnetic orders.", "r²SCAN puts the filled 5f levels of plutonium too high and the empty ones too low, so the real gap may be much wider than r²SCAN's.", "r²SCAN+rVV10 can choose the wrong magnetic order, or give one to a crystal that really has none."], "caution": "Some of these results are doubtful; see the notes after them.", "structure": {"cell": {"a": 14.089, "b": 4.197, "c": 9.632, "beta": 115.74}, "sites": [["Ba", "4i", 0.1764, 0, 0.7002], ["Cu", "4i", 0.4491, 0, 0.7109], ["Pu", "2a", 0, 0, 0], ["Se", "2d", 0, 0.5, 0.5], ["Se", "4i", 0.1474, 0, 0.3122], ["Se", "4i", 0.3827, 0, 0.0635]], "relaxed_in": "r²SCAN+rVV10", "starting_structure": "a calculated one, made by putting other elements into a structure from the Materials Project or the Crystallography Open Database and relaxing it with the learned potential PET-OMat"}, "values": {"refractive_index_at_long_wavelengths": 3.29, "electronic_permittivity": 10.8, "refractive_index_at_589_nm": 2.78, "refractive_index_at_589_nm_by_polarisation": {"at 3° from c": 2.6, "nearly perpendicular to the bc plane": 2.77, "along b": 2.96}, "birefringence_at_long_wavelengths": 0.746, "birefringence_at_589_nm": 0.366, "abbe_number": null, "onset_of_direct_absorption_at_1_per_μm_eV": 0.6, "onset_above_band_gap_eV": 0.39, "onset_of_direct_absorption_at_10_per_μm_eV": 0.9, "direct_absorption_at_589_nm_per_μm": 12, "efficiency_of_an_ideal_solar_cell_0.5_μm_thick_by_direct_absorption_percent": 1.6}, "ground_state": {"method": "r²SCAN+rVV10", "program": "dft", "energy_above_hull_meV_per_atom": 0, "magnetic_order": "antiferromagnetic"}, "notes_on_the_results": {"notes": ["Every transition is moved up by 0.25 eV, which makes the least direct gap 0.54 eV, as in HSE06. The band gap in HSE06 is 0.21 eV, and without phonons nothing is absorbed between the two.", "The transition across r²SCAN+rVV10's least direct gap is weak: its Kane energy 2|p|²/m is 0.02 eV, as a mean over polarisations. The first transition at that point whose mean Kane energy is 1 eV or more lies 2.63 eV higher.", "The polarisations' onsets lie close together: their spread, from where one reaches 1 per μm to where all do, is 0.08 eV.", "Up to 8 eV, the mean ε₂, smoothed by 0.1 eV, has peaks of 9.5 at 1.0 eV, 2.9 at 2.2 eV, 7.7 at 4.8 eV and 7.6 at 7.2 eV.", "Light of 589 nm lies above the direct gap, so the index there is the real part of a complex one, which we haven't tested and which can change fast with the wavelength. The mean index rises by 0.0192 from 656 to 486 nm, for an Abbe number of 92.5, which doesn't count, since the crystal absorbs at or near those wavelengths.", "Sunlight (AM1.5G) offers 69.0 mA/cm² above the band gap of 0.21 eV, of which a film 500 nm thick on a mirror, with no reflection at its front, absorbs 62.7 by direct transitions. With only the radiative loss of a perfect absorber with that gap, a film's efficiency would be 1.6%.", "The remaining notes are on the crystal's structure and ground state.", "The ground state's moments on plutonium are the spins alone, without the orbital moments that spin–orbit coupling brings. The real moments on plutonium, and their order, may be quite different, or they may vanish."]}, "run_times": {"this_property": ["HSE06 single point with band energies, 3 runs (20 atoms, 25 k-points, spin-polarised): from 26 min (bands at 7 k-points) to 37 min (bands at 9 k-points) on 32 vCPUs, summing to 92 min.", "PBEsol+U single point, 2 runs (20 atoms, 12 k-points, spin-polarised): 36 s to 1.7 min each on 4 vCPUs.", "PBEsol+U search for the lowest filling of the orbitals (20 atoms, 12 k-points, spin-polarised, light settings): 4.3 min on 16 vCPUs (Intel Xeon).", "r²SCAN+rVV10 single point with independent-particle optics, 2 runs (20 atoms, 96 k-points, spin-polarised): 2.4 min (1 k-point for the optics, 70 empty bands) and 46 min (137 empty bands, k·p interpolation between the k-points) on 16 vCPUs (AMD EPYC).", "Together these used 63 vCPU-hours."]}}